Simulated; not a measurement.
{"formula": "CuCN2", "space_group": "Cmcm", "property": "effective masses", "method": {"name": "r²SCAN without spin–orbit coupling or phonons, as the bare bands' conductivity masses, averaged over each edge's carriers at 300 K", "program": "The DFT code and BoltzTraP2 26.3.1", "known_error": "We have no test on magnets, whose masses depend strongly on the functional."}, "notes": ["The layers lie in the ac plane.", "By the lengths of its bonds it only just counts as layered, so the mass within its layers needn't be that of separate sheets.", "A carrier's mass is the harmonic mean over directions.", "The distance to the next band is the least at one k-point, among the states within 0.1 eV of the edge.", "The moments are held in their order, which a real crystal may have lost at 300 K. Another order, even of nearly the same energy, can halve or double a heavy mass.", "Values are capped at 50 mₑ. A heavier mass is only rough, and the interpolation's noise can make it far too light.", "The remaining notes are on the crystal's structure and ground state.", "A non-collinear magnetic order, of which none was calculated, may be lower.", "r²SCAN can choose the wrong magnetic order, or give one to a crystal that really has none."], "caution": "Some of these results are doubtful; see the notes after them.", "values": {"electron_mass_mₑ": 0.79, "electron_masses_by_direction_mₑ": {"along c": 0.33, "along a": 1.3, "along b": "over 50"}, "electron_mass_within_layers_mₑ": 0.52, "electron_density_of_states_mass_mₑ": 5.7, "effective_density_of_conduction_states_at_300_K_per_cm3": 3.4e+20, "distance_to_the_next_conduction_band_of_its_spin_eV": 0.0, "hole_mass_mₑ": 0.31, "hole_masses_by_direction_mₑ": {"along c": 0.12, "along a": 0.83, "along b": 18}, "hole_mass_within_layers_mₑ": 0.2, "hole_density_of_states_mass_mₑ": 2.4, "effective_density_of_valence_states_at_300_K_per_cm3": 9.6e+19, "distance_to_the_next_valence_band_of_its_spin_eV": 0.0}, "structure": {"cell": {"a": 2.971, "b": 6.276, "c": 9.409}, "sites": [["Cu", "4a", 0, 0, 0], ["C", "4c", 0, 0.3942, 0.25], ["N", "8f", 0, 0.3868, 0.1198]], "relaxed_in": "r²SCAN", "starting_structure": "a measured one from the Crystallography Open Database"}, "ground_state": {"method": "r²SCAN", "program": "dft", "energy_above_hull_meV_per_atom": 303, "magnetic_order": "antiferromagnetic"}, "notes_on_the_results": {"notes": ["Electrons: 0.33 mₑ along c, 1.27 along a and 150 along b, with a harmonic mean of 0.79. Within the layers the mass runs from 0.33 mₑ along c to 1.27 along a, with a harmonic mean of 0.52. Their density-of-states mass, with all bands and valleys, is 5.68 mₑ. Two bands of one spin meet at the edge.", "The gap of these bands, 0.41 eV, is well under HSE06's, 2.00, but HSE06 can overstate the gaps of such compounds, so either may be the nearer.", "The magnetic cell is twice as large as the crystal's primitive cell. That folds the bands, so the next band can be the same one, brought from another wavevector.", "The remaining notes are on the crystal's structure and ground state.", "Without a U, the gap in r²SCAN of a compound with moments on an open d shell can be several times too narrow."]}, "run_times": {"this_property": ["r²SCAN single point with band energies, 7 runs (16 atoms, 216 k-points, spin-polarised): from 7 s (bands at 2 k-points) to 18 s (bands at 254 k-points) on 16 vCPUs (AMD EPYC), summing to 98 s.", "BoltzTraP2, band interpolation and Boltzmann transport (16 atoms, 12 bands, 809 irreducible k-points): 31 s on 4 vCPUs (Intel Xeon).", "Together these used 28 vCPU-minutes."]}}